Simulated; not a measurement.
{"formula": "Cs2TlAsCl6", "space_group": "P2_1/c", "property": "Bader charges", "method": {"name": "r²SCAN+rVV10, with Bader's analysis of the density", "program": "our DFT code", "known_error": "In our tests on over 100 crystals, our DFT code's and VASP's mean charges of an element differed by 0.01 e in the median, and by about 0.3 e at most, in perchlorates, where our DFT code's match a calculation with all the electrons."}, "notes": ["A Bader charge is not an oxidation state: in a salt it's usually smaller, and in an alloy it also counts how the atoms share the space.", "Our own script averages the atoms' charges, and gives any maximum of the density on a bond between two like atoms of a non-metal or metalloid to those atoms.", "The values leave out spin–orbit coupling.", "The remaining notes are on the crystal's structure and ground state.", "Without spin–orbit coupling, the gap in r²SCAN+rVV10 of a halide of Tl or Pb is typically about 10% too narrow.", "With spin–orbit coupling a gap in r²SCAN+rVV10 is usually too narrow, so it needn't be nearer the real one than the gap without."], "values": {"mean_charges_e": {"Cs": 0.89, "Tl": 0.75, "As": 1.34, "Cl": -0.65}, "mean_basin_volumes_Å3": {"Cs": 40.7, "Tl": 27.8, "As": 13.8, "Cl": 33.0}}, "structure": {"cell": {"a": 7.739, "b": 7.637, "c": 13.344, "beta": 125.42}, "sites": [["Cs", "4e", 0.2512, 0.0127, 0.7501], ["Tl", "2a", 0, 0, 0], ["As", "2d", 0.5, 0, 0.5], ["Cl", "4e", 0.24, -0.0031, 0.272], ["Cl", "4e", 0.2744, 0.7114, 0.0184], ["Cl", "4e", 0.3055, 0.2522, 0.0141]], "relaxed_in": "r²SCAN+rVV10", "starting_structure": "a calculated one from the Alexandria database"}, "ground_state": {"method": "r²SCAN+rVV10", "program": "our DFT code", "energy_above_hull_meV_per_atom": 33, "magnetic_order": "none"}, "run_times": {"this_property": ["Our DFT code, r²SCAN+rVV10 single point with Bader charges (20 atoms, 75 k-points): 20 s on 16 vCPUs (Intel Xeon)."]}}